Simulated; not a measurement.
{"formula": "Hg4ZnTe5", "space_group": "R3m", "property": "surface energy and work function", "of": {"face": "(0 1 -1 2)", "terminations": ["half a plane of Hg, with Te at 0.38 Å, Hg at 0.77 Å, Te at 1.14 Å, Hg at 1.54 Å, Te at 1.91 Å, Hg at 2.30 Å and Te at 2.74 Å beneath it as cut", "half a plane of Hg, with Te at 0.39 Å and Zn at 0.79 Å beneath it as cut"]}, "method": {"name": "r²SCAN+rVV10 on a slab", "program": "dft", "known_error": "In our r²SCAN tests, work functions were 0.2 eV too low on average and up to 0.7 (37 faces of 16 crystals), and five elements' mean surface energies within 21% of measurement; compounds' are untested."}, "notes": ["The surface stress is rough: in our test on one face of a metal, it went from 0.8 to 1.9 N/m with the mesh and the thickness.", "The cut leaves half of one plane on each side, and a face that ends in a whole plane can have very different values.", "The cut breaks 7.0 Hg–Te (2.81 Å) and 1.2 Zn–Te (2.73 Å) bonds per nm², for the two new faces together.", "The slab's two sides differ, so its energy and stress are their means, and any pair of numbers is in the order of the terminations.", "The slab is bare and stoichiometric. A learned potential (PET-OMat) chose its cut and starting positions, from which r²SCAN+rVV10 relaxed it, with its middle held. A reconstruction may have been missed, and no other thickness was tried.", "The values leave out spin–orbit coupling."], "caution": "Some of these results are doubtful; see the notes after them.", "structure": {"cell": {"a": 4.548, "c": 55.91}, "sites": [["Hg", "3a", 0, 0, 0], ["Hg", "3a", 0, 0, 0.1967], ["Hg", "3a", 0, 0, 0.4015], ["Hg", "3a", 0, 0, 0.5984], ["Zn", "3a", 0, 0, 0.7998], ["Te", "3a", 0, 0, 0.1462], ["Te", "3a", 0, 0, 0.3513], ["Te", "3a", 0, 0, 0.5482], ["Te", "3a", 0, 0, 0.7527], ["Te", "3a", 0, 0, 0.9497]], "relaxed_in": "r²SCAN+rVV10", "starting_structure": "a calculated one from the Materials Project", "slab": {"atoms": 60, "thickness_A": 11.7, "surface_cell": {"a": 9.1, "b": 18.82, "gamma": 90.0}}}, "values": {"mean_surface_energy_J_per_m2": 0.44, "work_function_eV": [5.32, 4.21], "mean_tensile_surface_stress_averaged_over_directions_N_per_m": 0.2, "outer_atoms_move_out_from_slab_middle_A": [{"Hg": -0.46}, {"Hg": -0.78}]}, "ground_state": {"method": "r²SCAN+rVV10", "program": "dft", "energy_above_hull_meV_per_atom": 14, "magnetic_order": "none"}, "notes_on_the_results": {"notes": ["Relaxing forms new Te–Te bonds of 2.76 Å.", "It moves Hg atoms by up to 3.1 Å, so the values are of a face that has rearranged, and may no longer end as it was cut.", "Another cut of this face gives 0.4 J/m², as the mean of its two sides.", "The remaining notes are on the crystal's structure and ground state.", "The ground state's bands, in r²SCAN+rVV10, touch or overlap only slightly, and that functional can close a real gap."]}, "run_times": {"this_property": ["The learned potential PET-OMat, first guess at the structure, which DFT may not use (10 atoms): 7 s on 4 vCPUs (AMD EPYC).", "The learned potential PET-OMat, screening and relaxations of candidate slabs, 3 runs (at most 112 atoms): from 1.9 min (1 face) to 3.8 min (14 faces) on 16 vCPUs, summing to 8.3 min.", "r²SCAN+rVV10 relaxation in a fixed cell (50 atoms, 10 k-points, cell with vacuum, 5 steps): 8 s on one H100 GPU.", "r²SCAN+rVV10 single point (50 atoms, 21 k-points, cell with vacuum): 3.0 min on 16 vCPUs (Intel Xeon).", "r²SCAN+rVV10 single point (10 atoms, 609 k-points): 2.8 min on 4 vCPUs (Intel Xeon 6975P-C).", "r²SCAN+rVV10 single point with band energies (50 atoms, 21 k-points, bands at 11 k-points, cell with vacuum): 9 s on one H100 GPU.", "r²SCAN+rVV10 relaxation in a fixed cell, 4 runs (cell with vacuum): from 2.6 min (30 atoms, 16 k-points, 7 steps) to 14 min (60 atoms, 8 k-points, 14 steps) on 16 vCPUs (Intel Xeon), summing to 26 min.", "r²SCAN+rVV10 single point, 8 runs: from 54 s (10 atoms, 612 k-points) to 9.9 min (60 atoms, 18 k-points, cell with vacuum) on 16 vCPUs, summing to 27 min.", "r²SCAN+rVV10 single point with band energies (60 atoms, 18 k-points, bands at 10 k-points, cell with vacuum): 7.8 min on 16 vCPUs (Intel Xeon).", "Together these used 19 vCPU-hours and 17 s of an H100.", "These runs were for 5 cuts of its faces together."]}}